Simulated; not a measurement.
{"formula": "HgMnCl4", "space_group": "R-3m", "property": "magnetic ground state among collinear orders", "method": {"name": "r²SCAN+U+rVV10 (U = 1.7 eV on Mn)", "program": "dft", "known_error": "On oxides and halides with a U in our tests, it told rightly whether a magnet has a net moment or is an antiferromagnet in 158 of 184, missed measured ordered moments by 0.3 μB on average, and gave an order to 10 of 11 that really have none. Its competing phases and elements may have used any of our builds. Put on one zero, their energies agreed within 0.13 meV per atom in nine of ten, but about one magnetic run in fifty ended in another state."}, "notes": ["The moments are spins alone, and a site's is that within a sphere whose radius is about 0.4 of its atom's shortest bond.", "A label such as Cl1 counts that element's sites, in the structure's order.", "The values with spin–orbit coupling rest on a further run, with no atom moved and the spins started along c. All the others leave it out.", "In our tests on five chlorides and bromides, the gap in r²SCAN with a U was up to 1.5 eV too narrow."], "caution": "Some of these results are doubtful; see the notes after them.", "values": {"magnetic_order": "ferromagnetic", "kind_of_order_is_decided_in_this_method": false, "net_moment_μB_per_formula_unit": 5.0, "magnetisation_T": 0.4, "site_moments_μB": {"Mn": 4.53, "Cl1": 0.07}, "with_spin_orbit": {"sizes_of_spin_moments_μB": {"Mn": 4.53}, "net_spin_moment_μB_per_formula_unit": 5.0}, "without_it_on_the_same_k_points": {"sizes_of_spin_moments_μB": {"Mn": 4.53}, "net_spin_moment_μB_per_formula_unit": 5.0}, "list_of_orders": [{"order": "spins opposed in none of the Mn–Mn pairs at 3.79 Å and all at 11.87 Å", "energy_meV_per_magnetic_atom": 0.0}, {"order": "spins opposed in none of the Mn–Mn pairs at 3.79 Å and half at 11.87 Å", "energy_meV_per_magnetic_atom": 0.0}, {"order": "parallel spins", "energy_meV_per_magnetic_atom": 0}, {"order": "spins opposed in 1/3 of the Mn–Mn pairs at 3.79 Å and 1/6 at 11.87 Å", "energy_meV_per_magnetic_atom": 1.8}]}, "structure": {"cell": {"a": 3.787, "c": 35.011}, "sites": [["Hg", "3a", 0, 0, 0], ["Mn", "3b", 0, 0, 0.5], ["Cl", "6c", 0, 0, 0.2051], ["Cl", "6c", 0, 0, 0.377]], "relaxed_in": "r²SCAN+U+rVV10 (U = 1.7 eV on Mn)", "starting_structure": "a calculated one, made by putting other elements into a structure from the Materials Project or the Crystallography Open Database and relaxing it with the learned potential PET-OMat"}, "ground_state": {"method": "r²SCAN+U+rVV10", "program": "dft", "energy_above_hull_meV_per_atom": 22}, "notes_on_the_results": {"notes": ["By their coarse meshes of k-points, the list's energies can be several meV off.", "The magnetic order is undecided, since the lowest states are too close to rank with confidence. One of them has opposed spins and no net moment, and the values are for another.", "This is the lowest state found from ten collinear starts. The list's distances and energies, per Mn, are from rougher runs with fewer k-points, on the structure relaxed from parallel spins. With the full k-points, and relaxed only where that promised a gain, the best other state lies within 0.1 meV per Mn of it. In the rougher runs, an opposed order at +1.8 meV per Mn has a gap in r²SCAN+U+rVV10 that is 0.10 eV wider than parallel spins'. The list leaves out further states, from +4.1 up."]}}